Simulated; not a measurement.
{"formula": "SrMo2(PO4)3", "space_group": "P-1", "property": "lattice thermal conductivity", "of": {"temperature_K": 300}, "method": {"name": "harmonic phonons by finite displacements in r²SCAN+U", "program": "Our DFT code for the forces and phonopy 4.13 for the interpolation, with our own scripts for the force constants and sums", "known_error": "In our tests of r²SCAN, 11 of 136 crystals with a measured structure had an imaginary mode, and in 7 crystals whose lowest mode was at 20i to 73i cm⁻¹, VASP's lay within 9 cm⁻¹ of it."}, "notes": ["Wavevectors q are in the reciprocal axes of the conventional cell.", "The remaining notes are on the crystal's structure and ground state.", "The gap in r²SCAN+U may be too narrow, but a U on Mo or W can also open a gap in a crystal that is really a metal.", "r²SCAN+U can choose the wrong magnetic order, or give one to a crystal that really has none.", "With a U, an order of the d orbitals can distort a crystal far more than it really does."], "caution": "Some of these results are doubtful; see the notes after them.", "values": {"conductivity_W_per_m_K": null}, "structure": {"cell": {"a": 8.557, "b": 8.59, "c": 9.138, "alpha": 62.22, "beta": 89.88, "gamma": 60.33}, "sites": [["Sr", "1a", 0, 0, 0], ["Sr", "1f", 0.5, 0, 0.5], ["Mo", "2i", 0.1462, 0.7071, 0.4432], ["Mo", "2i", 0.3534, 0.2961, 0.0561], ["P", "2i", 0.039, 0.5019, 0.252], ["P", "2i", 0.2465, 0.7912, 0.7527], ["P", "2i", 0.459, 0.7875, 0.251], ["O", "2i", 0.0057, 0.3826, 0.4239], ["O", "2i", 0.1025, 0.0036, 0.7353], ["O", "2i", 0.1035, 0.6327, 0.2715], ["O", "2i", 0.1348, 0.3392, 0.9039], ["O", "2i", 0.1861, 0.807, 0.5848], ["O", "2i", 0.2019, 0.326, 0.2376], ["O", "2i", 0.2452, 0.6211, 0.9129], ["O", "2i", 0.2619, 0.8339, 0.2732], ["O", "2i", 0.389, 0.4143, 0.584], ["O", "2i", 0.4383, 0.7635, 0.7595], ["O", "2i", 0.4628, 0.7779, 0.0891], ["O", "2i", 0.4683, 0.9681, 0.2361]], "relaxed_in": "r²SCAN+U (U = 2.7 eV on Mo)", "starting_structure": "a calculated one from the Materials Cloud three-dimensional crystals database, as copied in the data set Massive Atomic Diversity"}, "ground_state": {"method": "r²SCAN+U", "program": "our DFT code", "energy_above_hull_meV_per_atom": 0, "magnetic_order": "ferrimagnetic"}, "notes_on_the_results": {"notes": ["No conductivity was calculated, since the Boltzmann equation needs every phonon to be real.", "There are imaginary modes at 3 of the 8 wavevectors that were calculated. The lowest calculated mode is 34i cm⁻¹ at q = (1/2, 1/2, 1/2). It has 50% of its kinetic energy on Sr, 36% on O and 12% on Mo. Sr moves furthest. So the crystal would distort at 0 K, unless zero-point motion prevents it. Heat can make such a structure stable, which harmonic phonons can't show.", "Its d or f orbitals are ordered, and how its modes split depends on which of their states the search found.", "The remaining notes are on the crystal's structure and ground state.", "The crystal's relaxation began in space group R-3c with 36 atoms in the primitive cell, and didn't keep that symmetry.", "Against the structure on which the magnetic orders were first compared, the lowest one's relaxation strains the crystal by up to 1.7% and shifts atoms by up to 0.31 Å."]}, "run_times": {"this_property": ["Our DFT code, r²SCAN+U single point, 502 runs (spin-polarised): from 2.0 min (72 atoms, 32 k-points) to 10 min (144 atoms, 16 k-points) on 16 vCPUs (AMD EPYC), summing to 44 h.", "Our DFT code, PBEsol+U single point, 4 runs (spin-polarised): from 24 s (72 atoms, 12 k-points) to 89 s (72 atoms, 48 k-points) on 16 vCPUs (AMD EPYC), summing to 3.1 min.", "Our DFT code, PBEsol+U search for the lowest filling of the orbitals (72 atoms, 4 k-points, spin-polarised, light settings): 3.7 min on 16 vCPUs (AMD EPYC).", "Our DFT code, PBEsol+U relaxation (72 atoms, 12 k-points, spin-polarised, 11 steps): 1.7 min on 16 vCPUs (AMD EPYC).", "Our DFT code, PBEsol+U single point with band energies, 2 runs (36 atoms, 100 k-points, spin-polarised): 73 s (bands at 82 k-points) and 78 s (bands at 120 k-points) on 16 vCPUs (AMD EPYC).", "Our DFT code, PBEsol+U DFPT permittivity and Born charges with their ground state (36 atoms, 48 k-points, 4×4×4 k-mesh for the field's response in a reduced basis, spin-polarised): 12 min on 16 vCPUs (AMD EPYC).", "phonopy, phonon spectrum and thermal properties from given force constants (36 atoms): 85 s on 4 vCPUs (Intel Xeon).", "phonopy, phonon density of states from given force constants (36 atoms): 22 s on 4 vCPUs (Intel Xeon).", "Together these used 712 vCPU-hours."]}}